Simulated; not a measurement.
{"formula": "Mg2Au8Zn", "space_group": "Immm", "property": "electric field gradients and quadrupole couplings", "method": {"name": "r²SCAN", "program": "dft", "known_error": "These runs use's own PAW data, which differ from the ground state's."}, "notes": ["The gradients are for atoms at rest. Vzz is the tensor's principal value of largest size. A coupling is the size of eQVzz/h, for the isotope's tabulated quadrupole moment Q (Stone, IAEA, INDC(NDS)-0833, 2021). A site's number counts its element's sites in the structure's order.", "Spin–orbit coupling is left out, which can move the gradients at and beside Au. In our tests it moved some heavy elements' by next to nothing, and Bi's in Bi₂Se₃ by over half."], "caution": "Some of these results are doubtful; see the notes after them.", "values": {"sites": {"Mg": {"Vzz_1e21_V_per_m2": -1.24, "asymmetry": 0.23, "isotope": "25Mg", "quadrupole_coupling_size_MHz": 5.95, "highest_NQR_line_MHz": 1.77}, "Au1": {"Vzz_1e21_V_per_m2": 9.42, "asymmetry": 0.72, "Vzz_axis": "along b (towards a neighbouring Au)", "isotope": "197Au", "quadrupole_coupling_size_MHz": 125, "highest_NQR_line_MHz": 67.5}, "Au2": {"Vzz_1e21_V_per_m2": -7.18, "asymmetry": 0.28, "Vzz_axis": "along c", "isotope": "197Au", "quadrupole_coupling_size_MHz": 94.9, "highest_NQR_line_MHz": 48.1}, "Au3": {"Vzz_1e21_V_per_m2": 12.9, "asymmetry": 0.82, "Vzz_axis": "at 78° to its shortest bond (to Zn)", "isotope": "197Au", "quadrupole_coupling_size_MHz": 171, "highest_NQR_line_MHz": 94.5}, "Zn": {"Vzz_1e21_V_per_m2": 5.33, "asymmetry": 0.12, "isotope": "67Zn", "quadrupole_coupling_size_MHz": 15.7, "highest_NQR_line_MHz": 4.7}}}, "structure": {"cell": {"a": 4.55, "b": 6.298, "c": 13.462}, "sites": [["Mg", "4i", 0, 0, 0.1916], ["Au", "4g", 0, 0.2329, 0], ["Au", "4j", 0.5, 0, 0.3217], ["Au", "8l", 0, 0.2764, 0.3634], ["Zn", "2c", 0.5, 0.5, 0]], "relaxed_in": "r²SCAN", "starting_structure": "a calculated one from the Alexandria database"}, "ground_state": {"method": "r²SCAN", "program": "dft", "energy_above_hull_meV_per_atom": 31, "magnetic_order": "none"}, "notes_on_the_results": {"notes": ["At Au2, a coarser mesh of k-points changes the gradient by 7%.", "By Löwdin's projections in the DFT code, Au1's d orbitals hold 9.81 electrons, and dxy + dx²−y² − (dxz + dyz)/2 − dz² is −0.02, with z along the axis of Vzz; Au2's d orbitals hold 9.79 electrons, and dxy + dx²−y² − (dxz + dyz)/2 − dz² is +0.01, with z along the axis of Vzz; Au3's d orbitals hold 9.80 electrons, and dxy + dx²−y² − (dxz + dyz)/2 − dz² is −0.02, with z along the axis of Vzz. These counts move charge from anions to cations, so they compare only between sites with like neighbours, and to about 0.03 electron. A positive imbalance makes Vzz more positive, but uneven p orbitals, which aren't counted, often outweigh it.", "The gradient at Au1, Au2 and Au3 is less sure than the known error says. Those of linear gold(I) were 11 to 38% too small, and those of square-planar gold(III) up to 1.9 mm/s off, most of all where the measured one is near zero.", "At Mg and Zn, a coarser mesh of k-points may change the gradient by up to a quarter, or by 0.04 × 10²¹ V/m² where it is small.", "Where the asymmetry is near 1, Vzz's sign and axis say little."]}, "run_times": {"this_property": ["r²SCAN single point with electric field gradients (11 atoms, 960 k-points): 55 s on 4 vCPUs (Intel Xeon).", "r²SCAN single point with electric field gradients on a coarser k-mesh as a check (11 atoms, 480 k-points): 68 s on 4 vCPUs (Intel Xeon).", "r²SCAN single point (11 atoms, 480 k-points): 60 s on 4 vCPUs (Intel Xeon).", "Together these used 12 vCPU-minutes."]}}